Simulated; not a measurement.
{"formula": "Y5Ru2Sn", "space_group": "I4/mcm", "property": "a calculation that gave no result", "of": {"calculation": "the spins' linear response", "settings": {"transition": "Curie", "functional": "r2SCAN"}}, "method": {"name": "the spins' linear response, for the crystal as relaxed in r²SCAN", "program": "dft"}, "caution": "The crystal's structure or ground state is in some doubt; see the notes after the results.", "structure": {"cell": {"a": 7.693, "c": 13.709}, "sites": [["Y", "4c", 0, 0, 0], ["Y", "16l", 0.1601, 0.6601, 0.1336], ["Ru", "8h", 0.3611, 0.8611, 0], ["Sn", "4a", 0, 0, 0.25]], "relaxed_in": "r²SCAN", "starting_structure": "a calculated one from the Alexandria database"}, "ground_state": {"method": "r²SCAN", "program": "dft", "energy_above_hull_meV_per_atom": 22, "magnetic_order": "ferromagnetic", "kind_of_order_is_decided_in_this_method": false}, "notes_on_the_results": {"notes": ["The calculation in r²SCAN gave no ordering temperature. In this calculation the moments die, so there is nothing to couple.", "The remaining notes are on the crystal's structure and ground state.", "The magnetic order is undecided, since the lowest states are too close to rank with confidence. DFT often gives a metal weak moments that the real one lacks, so this one's may not be real."]}, "run_times": {"this_calculation": ["r²SCAN single point (16 atoms, 36 k-points, spin-polarised, light settings): 23 s on 4 vCPUs (AMD EPYC)."]}}